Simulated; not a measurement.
{"formula": "K2NiCl5", "space_group": "I4mm", "property": "magnetic ground state among collinear orders", "method": {"name": "r²SCAN+U+rVV10 (U = 2.4 eV on Ni)", "program": "dft", "known_error": "On oxides and halides with a U in our tests, it told rightly whether a magnet has a net moment or is an antiferromagnet in 158 of 184, missed measured ordered moments by 0.3 μB on average, and gave an order to 10 of 11 that really have none. Its competing phases and elements may have used any of our builds. Put on one zero, their energies agreed within 0.13 meV per atom in nine of ten, but about one magnetic run in fifty ended in another state."}, "notes": ["The moments are spins alone, and a site's is that within a sphere whose radius is about 0.4 of its atom's shortest bond.", "A label such as Cl2 counts that element's sites, in the structure's order.", "In our tests on five chlorides and bromides, the gap in r²SCAN with a U was up to 1.5 eV too narrow."], "caution": "Some of these results are doubtful; see the notes after them.", "structure": {"cell": {"a": 6.984, "c": 8.663}, "sites": [["K", "4b", 0, 0.5, 0], ["Ni", "2a", 0, 0, 0.2201], ["Cl", "2a", 0, 0, 0.9573], ["Cl", "8c", 0.2243, 0.2243, 0.254]], "relaxed_in": "r²SCAN+U+rVV10 (U = 2.4 eV on Ni)", "starting_structure": "a calculated one from the Alexandria database"}, "values": {"magnetic_order": "ferromagnetic", "kind_of_order_is_decided_in_this_method": true, "net_moment_μB_per_formula_unit": 1.0, "magnetisation_T": 0.055, "site_moments_μB": {"Ni": 1.15, "Cl2": -0.05}, "list_of_orders": [{"order": "parallel spins", "energy_meV_per_magnetic_atom": 0}, {"order": "spins opposed in 1/4 of the Ni–Ni pairs at 6.57 Å and 1/4 at 6.98 Å", "energy_meV_per_magnetic_atom": 5.1}, {"order": "spins opposed in half of the Ni–Ni pairs at 6.57 Å and half at 6.98 Å", "energy_meV_per_magnetic_atom": 10.1}, {"order": "spins opposed in half of the Ni–Ni pairs at 6.57 Å and all at 6.98 Å", "energy_meV_per_magnetic_atom": 10.2}, {"order": "spins opposed in all of the Ni–Ni pairs at 6.57 Å and none at 6.98 Å", "energy_meV_per_magnetic_atom": 17.4}]}, "ground_state": {"method": "r²SCAN+U+rVV10", "program": "dft", "energy_above_hull_meV_per_atom": 88}, "notes_on_the_results": {"notes": ["By their coarse meshes of k-points, the list's energies can be several meV off.", "Another structure of this formula, one from Alexandria in space group P4/mmm, lies 10 meV per atom below the crystal.", "This is the lowest state found from ten collinear starts. The list's distances and energies, per Ni, are from rougher runs with fewer k-points, on the structure relaxed from parallel spins. With the full k-points, and relaxed only where that promised a gain, the best other state of short period (spins opposed in half of the pairs at 6.57 Å and half at 6.98 Å) lies 10.1 meV per Ni higher. An order that turns over less often, as with two layers up and two down, or unevenly, as with one spin in four, lies closer to parallel spins, at +5.1 meV per Ni with the full k-points, but isn't counted as the best other state. The list leaves out the state without moments, which lies at +695.", "The electrons with a U may settle in several states, and this is the lowest that a search found in this cell."]}}